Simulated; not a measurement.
{"formula": "TiTa5Mn6", "space_group": "Cmmm", "property": "plasma frequency and Fermi velocity", "method": {"name": "r²SCAN", "program": "The DFT code and BoltzTraP2 26.3.1", "known_error": "In our tests on 28 metals, its plasma frequencies missed the measured ones by 13% in the median and were mostly too high, most of all in the magnets Fe and FeSn, at 1.7 and 2.6 times the measured."}, "notes": ["BoltzTraP2 interpolated the bands from 3860 irreducible k-points. The sums over the Fermi surface are at 300 K, without spin–orbit coupling. The plasma frequency is Drude's, unscreened. All electrons are taken to have one mean free path λ, which isn't calculated. Correlations that make electrons heavier are left out."], "structure": {"cell": {"a": 4.287, "b": 12.855, "c": 6.065}, "sites": [["Ti", "2a", 0, 0, 0], ["Ta", "2d", 0, 0, 0.5], ["Ta", "4i", 0, 0.3348, 0], ["Ta", "4j", 0, 0.3337, 0.5], ["Mn", "4l", 0, 0.5, 0.2498], ["Mn", "8n", 0, 0.1667, 0.2496]], "relaxed_in": "r²SCAN", "starting_structure": "a calculated one from the Alexandria database"}, "values": {"plasma_frequency_eV": 4.69, "rms_fermi_velocity_1e5_m_per_s": 6.03, "resistivity_times_mean_free_path_1e-16_ohm_m2": 14.8, "lowest_plasma_frequency_eV": 4.45, "highest_plasma_frequency_eV": 4.85, "resistivity_times_mean_free_path_along_best_axis_1e-16_ohm_m2": 14.2, "resistivity_times_mean_free_path_along_worst_axis_1e-16_ohm_m2": 15.8}, "ground_state": {"method": "r²SCAN", "program": "dft", "energy_above_hull_meV_per_atom": 0, "magnetic_order": "none"}, "notes_on_the_results": {"notes": ["The plasma frequency is 4.85 eV along c, 4.76 along a and 4.45 along b, with a root mean square of 4.69. On their own k-mesh, these sums have 0.32 states per eV and atom at the Fermi level.", "The resistivity times λ is 14.2 × 10⁻¹⁶ Ω m² along c, 14.4 along a and 15.8 along b, with a harmonic mean of 14.8."]}, "run_times": {"this_property": ["r²SCAN single point with band energies, 13 runs (12 atoms, 270 k-points): from 12 s (bands at 88 k-points) to 35 s (bands at 965 k-points) on 16 vCPUs (AMD EPYC), summing to 5.2 min.", "BoltzTraP2, band interpolation and Boltzmann transport, 4 runs (12 atoms, 9 bands): from 5 s (216 irreducible k-points) to 17 s (1,368 irreducible k-points) on 4 vCPUs (AMD EPYC), summing to 35 s.", "BoltzTraP2, band interpolation and Boltzmann transport (12 atoms, 9 bands, 3,860 irreducible k-points): 55 s on 32 vCPUs (AMD EPYC).", "Together these used 1.9 vCPU-hours."]}}